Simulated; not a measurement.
{"formula": "CaAgZn2", "space_group": "Cmcm", "property": "electric field gradients and quadrupole couplings", "method": {"name": "r²SCAN", "program": "dft", "known_error": "In our tests on 74 crystals, 83 quadrupole couplings of various elements lay typically 10% from the measured ones, and within 25% four times in five, though small ones can be far off."}, "notes": ["The gradients are for atoms at rest. Vzz is the tensor's principal value of largest size. A coupling is the size of eQVzz/h, for the isotope's tabulated quadrupole moment Q (Stone, IAEA, INDC(NDS)-0833, 2021)."], "caution": "Some of these results are doubtful; see the notes after them.", "values": {"sites": {"Ca": {"Vzz_1e21_V_per_m2": 1.51, "asymmetry": 0.26, "isotope": "43Ca", "quadrupole_coupling_size_MHz": 1.49, "highest_NQR_line_MHz": 0.317}, "Ag": {"Vzz_1e21_V_per_m2": 7.28, "asymmetry": 0.71}, "Zn": {"Vzz_1e21_V_per_m2": -2.2, "asymmetry": 0.8, "Vzz_axis": "at 23° to its shortest bond (to Zn)", "isotope": "67Zn", "quadrupole_coupling_size_MHz": 6.48, "highest_NQR_line_MHz": 1.77}}}, "structure": {"cell": {"a": 4.6, "b": 10.04, "c": 6.829}, "sites": [["Ca", "4c", 0, 0.087, 0.25], ["Ag", "4c", 0, 0.7906, 0.25], ["Zn", "8f", 0, 0.3779, 0.0647]], "relaxed_in": "r²SCAN", "starting_structure": "a calculated one from the Alexandria database"}, "ground_state": {"method": "r²SCAN", "program": "dft", "energy_above_hull_meV_per_atom": 30, "magnetic_order": "none"}, "notes_on_the_results": {"notes": ["At Ca and Ag, a coarser mesh of k-points may change the gradient by up to a quarter, or by 0.04 × 10²¹ V/m² where it is small."]}, "run_times": {"this_property": ["r²SCAN single point with electric field gradients, 2 runs (8 atoms): 17 s (1,344 k-points) and 20 s (2,592 k-points) on 16 vCPUs (AMD EPYC)."]}}